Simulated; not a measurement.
{"formula": "LaZnAsO", "space_group": "R-3m", "property": "lattice thermal conductivity", "of": {"temperature_K": 300}, "method": {"name": "the phonons' Boltzmann equation with three-phonon, four-phonon and isotope scattering, and wave-like tunnelling between branches, on forces from r²SCAN", "program": "The DFT code, phono3py 4.13 and FourPhonon 1.3, with our own scripts for the force constants", "known_error": "In our test of r²SCAN near 300 K on 44 crystals that are bonded in three dimensions, it lay typically 13% above single crystals' measured values and 50% above polycrystals', and one in ten was off by a factor of 2."}, "notes": ["The crystal is taken as perfectly ordered, and any mixing of its elements on one kind of site, as in a solid solution, would usually lower the conductivity, and greatly if their masses differ widely.", "The conductivity is a mean over directions, for the perfect lattice as it is at 0 K, whether or not that survives to this temperature.", "The force constants were fitted to the forces in 108 randomly displaced supercells, with Born charges found by perturbation theory with r²SCAN.", "The strongest bonds set the cubic forces' share, which says little of a loosely held atom.", "The carriers' medians are weighted by the heat that each mode carries, and that of the free path needn't be the product of the other two. These medians follow whichever modes still carry the heat, so more scattering can raise them.", "Branches are counted from the lowest at each wavevector.", "The phonons' mesh has 1,521 wavevectors, and a listed mode's share of the heat is that of all its equivalent wavevectors together. The modes nearest Γ also stand for the longer waves that the mesh misses, so their shares, and those of the lowest frequencies, depend on the mesh.", "Tunnelling between branches is in the conductivity, and is left out of the shares of the heat and of the medians.", "Wavevectors q are in the reciprocal axes of the conventional cell.", "The remaining notes are on the crystal's structure and ground state.", "The gap in r²SCAN is typically 20 to 30% too narrow, by our tests."], "caution": "Some of these results are doubtful; see the notes after them.", "values": {"conductivity_W_per_m_K": 6.9, "conductivity_by_axis_W_per_m_K": {"a": 8.2, "b": 8.2, "c": 4.3}, "isotopically_pure_conductivity_W_per_m_K": 7.0, "conductivity_in_100_nm_grains_W_per_m_K": 4.0, "conductivity_by_axis_within_one_100_nm_grain_W_per_m_K": {"a": 4.8, "b": 4.8, "c": 2.2}, "frequency_below_which_heat_is_carried_in_100_nm_grains_cm-1": {"50%": 68, "90%": 135}, "percent_of_heat_by_the_lowest_three_branches_in_100_nm_grains": 60, "lattice_thermal_diffusivity_mm2_per_s": 3.5, "isochoric_heat_capacity_MJ_per_m3_K": 1.95, "heat_carriers": {"median_free_path_nm": 73, "median_speed_km_per_s": 2.5, "median_lifetime_ps": 27, "percent_of_heat_capacity_that_carries_half_the_heat": 0.87}, "frequency_below_which_heat_is_carried_cm-1": {"50%": 48, "90%": 103}, "percent_of_heat_by_frequency_cm-1": {"0 to 20": 9, "20 to 40": 33, "40 to 60": 17, "60 to 80": 19, "80 to 100": 10, "100 to 120": 4, "120 to 140": 2, "140 to 160": 1, "over 160": 4}, "percent_of_heat_by_branch": {"1": 30, "2": 22, "3": 22, "4": 7, "5": 4, "6": 3, "7 to 24": 11}, "modes_that_carry_the_most_heat": [{"branch": 3, "at": "q = (1/13, 0, 0)", "equivalent_wavevectors": 6, "frequency_cm-1": 36, "speed_km_per_s": 5.0, "lifetime_ps": 52, "percent_of_heat": 4.2}, {"branch": 3, "at": "q = (0, 1/13, 1/3)", "equivalent_wavevectors": 6, "frequency_cm-1": 38, "speed_km_per_s": 4.8, "lifetime_ps": 62, "percent_of_heat": 4.0}, {"branch": 1, "at": "q = (1/13, 0, 1/3)", "equivalent_wavevectors": 6, "frequency_cm-1": 21, "speed_km_per_s": 2.6, "lifetime_ps": 150, "percent_of_heat": 2.8}, {"branch": 2, "at": "q = (1/13, 0, 0)", "equivalent_wavevectors": 6, "frequency_cm-1": 20, "speed_km_per_s": 2.7, "lifetime_ps": 110, "percent_of_heat": 2.7}, {"branch": 3, "at": "q = (1/13, 0, 1/3)", "equivalent_wavevectors": 6, "frequency_cm-1": 39, "speed_km_per_s": 4.8, "lifetime_ps": 36, "percent_of_heat": 2.4}, {"branch": 2, "at": "q = (1/13, 0, 1/3)", "equivalent_wavevectors": 6, "frequency_cm-1": 22, "speed_km_per_s": 2.7, "lifetime_ps": 100, "percent_of_heat": 2.2}, {"branch": 1, "at": "q = (1/13, 0, 0)", "equivalent_wavevectors": 6, "frequency_cm-1": 19, "speed_km_per_s": 2.7, "lifetime_ps": 80, "percent_of_heat": 2.0}, {"branch": 3, "at": "q = (0, 0, 1/3)", "equivalent_wavevectors": 2, "frequency_cm-1": 18, "speed_km_per_s": 5.1, "lifetime_ps": 160, "percent_of_heat": 1.8}], "heat_capacity_weighted_anharmonic_linewidth_percent_of_frequency": 2.1, "cubic_forces_at_classical_thermal_displacements_percent_of_harmonic": 18, "four_phonon_percent_of_heat_carrying_phonons_scattering": 6, "tunnelling_percent_of_conductivity": 2}, "structure": {"cell": {"a": 4.102, "c": 32.097}, "sites": [["La", "6c", 0, 0, 0.1196], ["Zn", "6c", 0, 0, 0.3044], ["As", "6c", 0, 0, 0.3857], ["O", "6c", 0, 0, 0.1941]], "relaxed_in": "r²SCAN", "starting_structure": "a calculated one from the Alexandria database"}, "ground_state": {"method": "r²SCAN", "program": "dft", "energy_above_hull_meV_per_atom": 27, "magnetic_order": "none"}, "notes_on_the_results": {"notes": ["The conductivity would be 7% higher without four-phonon scattering, and 1% lower in the relaxation-time approximation.", "Our own correction for the longest sound waves, which phono3py's mesh samples poorly, gives 11% of the conductivity.", "The grains' walls are taken to scatter every phonon. The conductivity in grains includes 0.14 W/(m K) of tunnelling, which was calculated again with the walls' scattering added to the modes' widths. The values by axis within one grain include tunnelling.", "By the fitted force constants, the lowest optical mode at Γ is 57 cm⁻¹, moving the atoms mostly perpendicular to c, with 46% of its kinetic energy on As, 42% on Zn and 12% on La; and the lowest mode of the waves that double the cell, at q = (0, 0, 3/2), is 29 cm⁻¹, moving the atoms mostly perpendicular to c, with 55% of its kinetic energy on La, 23% on As and 17% on Zn. Under 40 cm⁻¹ the fit can be off by tens of cm⁻¹, and can hide a weak instability. A mode can be low because its atoms are heavy, so these shares needn't show which atom is held most loosely.", "A separate calculation of its harmonic spectrum, by frozen waves, found no imaginary mode at its own wavevectors.", "The remaining notes are on the crystal's structure and ground state.", "The crystal lies 27 meV per atom above another structure of this formula, one from the Materials Project in space group P4/nmm."]}, "run_times": {"this_property": ["Drawing of randomly displaced supercells: 2 s on 4 vCPUs (Intel Xeon).", "r²SCAN single point, 80 runs: from 12 s (32 atoms, 2×2×2 k-mesh) to 49 s (40 atoms, 8 k-points) on 4 vCPUs, summing to 36 min.", "r²SCAN single point, 32 runs: from 7 s (32 atoms, 16 k-points) to 37 s (40 atoms, 36 k-points) on 16 vCPUs, summing to 8.2 min.", "r²SCAN DFPT permittivity and Born charges with their ground state (8 atoms, 169 k-points, further k-points of its own for the field's response): 18 s on 16 vCPUs (AMD EPYC).", "phono3py and FourPhonon, phonon Boltzmann transport with three-phonon scattering and randomly sampled four-phonon processes, after a fit of force constants to given forces (8 atoms, 1,521 three-phonon q-points): 3.0 min on 16 vCPUs (AMD EPYC).", "Together these used 5.5 vCPU-hours."]}}